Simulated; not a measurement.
{"property": "capture of carriers at a defect's level", "host": "crystalline InGaZnO₄, with Ga and Zn ordered in rows", "formula": "InGaZnO4", "space_group": "P2/m", "defect": "Al on a site of Zn next to a vacancy of O", "symbol": "Al_Zn–v_O", "level": "(+2/+1)", "lies_on": "site 3 of O's 4 kinds (2 Ga and 2 Zn at a mean 2.03 Å in the crystal)", "method": "Every value is calculated by DFT, and not measured, in our plane-wave PAW DFT code. Each is under its method's name: the screened hybrid HSE06; DD-r²SCAN, which is r²SCAN with a share of 1/ε∞ = 0.247 of unscreened exact exchange; the middle-range hybrid HISS; or plain r²SCAN, whose gap is too narrow. The cell has 168 sites, on r²SCAN's lattice, with one mean-value k-point and smooth cutoffs centred on 510 eV (HSE06 and HISS) and 540 eV (DD-r²SCAN and r²SCAN). Each charge's start came from a search of many sites, shapes and spins in r²SCAN and HSE06, on an earlier build. HSE06 relaxed those starts. To find two states that a downhill path joins, one charge's structure is then given the other charge and relaxed. Each method relaxed both states at those spins, and followed each along the line through the minima, with closed shells kept unpolarised. Lower electronic states were searched for at both minima's structures, and not at the other points. The points take a looser SCF tolerance than the default, which moved a test's energy by under 0.2 meV. Where the carrier leaves its orbital on the defect, the difference of the two curves is extended as a straight line. Levels have Kumagai and Oba's correction (Phys. Rev. B 89, 195205), and count from that method's own band edges. The ions beyond the cell are added, as a second vibration that a point charge displaces, to the relaxation energies, Huang–Rhys factors, light, barriers and cross-sections. Cross-sections follow Alkauskas, Yan and Van de Walle (Phys. Rev. B 90, 075202), on each method's anharmonic curves. All take HSE06's electron–phonon coupling with the bands within 26 meV of the edge, uncorrected for the cell's charge, and a point charge's Sommerfeld factor at HSE06's harmonic mean mass. That analysis is by our own code. There is no spin–orbit coupling, dispersion term, vibrational entropy or narrowing of the gap by vibrations.", "lab_check": {"result": "This kind missed most of the marks that were set before it was compared with measurements. Only its levels passed. The figures are HSE06's, mostly for Si, Ge and GaN, and no gate oxide or silicon nitride was checked.", "levels": "Passed in HSE06 and DD-r²SCAN, and missed in the other two. 55 of 57 were found, and missed by 0.13 eV on average (10% of the gap), and by up to 0.67. DD-r²SCAN's missed by 0.13, HISS's by 0.18 and r²SCAN's by 0.28. Differences within a host missed by 0.14 eV, which is 90% of their mean size, though those over 0.2 eV had the right sign in 93% of pairs. The only three in oxides (Ga₂O₃ and ZnO) were all about 0.4 eV too shallow (34 to 71% of their depth). HSE06's gaps of GaN and AlN are 8% too narrow, and the other hybrids' 5 to 16% too wide. Oxides' gaps may be further off.", "relaxation_energies": "Missed. 20 were too large by 0.17 eV on average (53% of the measured mean), as an offset and not a factor, and the other hybrids' were larger still. In GaN about 0.07 eV of that comes from how the measured ones are defined. Changes within a host were good to 28%, and those over 0.1 eV had the right sign in 96% of pairs. Ten phonon energies were 37% too low, largely as they leave out the ions beyond the cell.", "light": "Missed. All 16 energies were too low, by 0.45 eV on average (17%; DD-r²SCAN's missed by 12% and HISS's by 11%) and by up to 1.3 in ZnO, though changes over 0.2 eV within a host all had the right sign. Ten widths in GaN were within 11% on average, but their order was unreliable.", "cross_sections": "Missed badly. 30 of 44 got a value. The 16 that release under three times their relaxation energy were off by a median factor of 10, and by up to 10⁵. The other 14 were off by a median factor of about 6,000, and by up to 10¹⁰ or more, nearly all too low, as were all 7 at attractive centres.", "barriers": "Missed. The cross-sections' own had a value for only 11, which missed by 0.02 eV on average, or as much as their size. Of the 16 classical barriers on the curves, 8 were under 0.1 eV, and the rest were 0.12 to 2.3 eV. So a high barrier or a small cross-section here doesn't show that the real capture is slow."}, "known_error": "A random sample, of 69 levels of 25 defects, was repeated in HSE06 in a cell about twice as large, at one k-point. In gaps over 2 eV the levels moved by 0.3% of the gap on average, the relaxation energies by 1.5% of their mean and the barriers by 5% of theirs. In narrower gaps those were 1.3%, 7% and 27%, the last mostly in a few cases. Cross-sections typically moved under twofold, but at worst by over 10⁵ (in Ge). By the later, fuller set of those repeats, about one in nine distances between the minima, and one in seven Huang–Rhys factors, moved by 10% or more. Searching 26 crossings in all coordinates changed their barriers by about 20% of their mean, and lowered 5 by over 0.1 eV. In a small cell, VASP's HSE06 repeated 172 sums of the two relaxation energies to 0.3% of their mean in the wider gaps, and to 0.5% in the narrower. In one more it ended in another electronic state, and was 55% higher. A barrier that rests on an extended curve is rough. Searching 61 defects again, with three times the random moves, found a lower state at 7 of their 183 stable charges (4%).", "definitions": "Q is the mass-weighted distance along the straight line from the higher charge's minimum (x = 0) to the lower's (x = 1). A charge's relaxation energy is its energy at the other's structure above its own minimum. Its phonon energy is from the cell's curvature along Q about that minimum, and its Huang–Rhys factor counts the phonons in its relaxation. A barrier on the curves is the least classical energy at which the two states meet, with the carrier at its band's edge. Tunnelling or a crossing off the line can make a real activation energy far lower, and a repulsive centre's field adds to it. Marcus's is (released − λ)²/4λ, for the mean relaxation energy λ, where the two are within twofold. A capture is inverted if it releases more than the final charge's relaxation energy. Light's energies are vertical ones, between the level and that band's edge. They're given where they lie in the gap and both charges keep the carrier on the defect, and don't show that it glows. A width is at half height, for a Gaussian. It takes one vibration along the line for all those in the cell, and so is narrower than they would give wherever soft and stiff ones both take part. A cross-section is for direct capture by many phonons alone, into one final structure, and is the coefficient over √(3kT/m), with the density-of-states mass. It leaves out capture through excited or hydrogen-like states, other vibrations, Auger capture and light, so a real one can be far larger. The carrier is taken to be in its band, though many oxides trap holes by themselves. A host's atom between the sites, with an empty site beside it, has sometimes just swung aside by about 1 Å, with its bonds whole. A small v is a vacancy.", "notes_with_values_in_HSE06_unless_they_name_another_method": ["Some of these results are doubtful; see the notes after them."], "band_gap_eV": {"HSE06": 3.02, "DD-r²SCAN": 4.08, "HISS": 4.04, "r²SCAN": 1.79}, "level_above_valence_band_eV": {"HSE06": 1.58, "DD-r²SCAN": 2.26, "HISS": 2.27, "r²SCAN": 0.64}, "distance_between_the_minima_u½Å": {"HSE06": 4.94, "DD-r²SCAN": 5.11, "HISS": 5.29, "r²SCAN": 4.86}, "longest_move_of_an_atom_Å": {"HSE06": 0.27, "DD-r²SCAN": 0.28, "HISS": 0.29, "r²SCAN": 0.27}, "part_of_each_relaxation_energy_from_ions_beyond_the_cell_eV": 0.26, "states": [{"charge": 2, "net_spin_μB": 1, "structure_in_HSE06": "One Al lies on a 5-fold site of Zn, with 4 O at 1.75 to 1.80 Å. A 4-fold site of O is empty, 2.49 Å from the Al.", "relaxation_energy_eV": {"HSE06": 1.28, "DD-r²SCAN": 1.37, "HISS": 1.46, "r²SCAN": 1.1}, "phonon_energy_meV": {"HSE06": 18, "DD-r²SCAN": 18, "HISS": 18, "r²SCAN": 17}, "Huang_Rhys_factor": {"HSE06": 60.0, "DD-r²SCAN": 64.0, "HISS": 69.0, "r²SCAN": 53.0}}, {"charge": 1, "net_spin_μB": 0, "structure_in_HSE06": "One Al lies on a 5-fold site of Zn, with 4 O at 1.76 to 1.80 Å. A 4-fold site of O is empty, 2.58 Å from the Al.", "relaxation_energy_eV": {"HSE06": 1.16, "DD-r²SCAN": 1.23, "HISS": 1.32, "r²SCAN": 1.04}, "phonon_energy_meV": {"HSE06": 20, "DD-r²SCAN": 20, "HISS": 20, "r²SCAN": 19}, "Huang_Rhys_factor": {"HSE06": 49.0, "DD-r²SCAN": 53.0, "HISS": 57.0, "r²SCAN": 44.0}}], "electron_capture": {"reaction": "Al_Zn–v_O(+2) + e⁻ → Al_Zn–v_O(+1)", "centre": "attractive", "energy_released_eV": {"HSE06": 1.44, "DD-r²SCAN": 1.82, "HISS": 1.78, "r²SCAN": 1.15}, "barrier_rests_on_an_extended_curve_in": "HSE06 and r²SCAN", "barrier_on_the_curves_eV": {"HSE06": 0.02, "HISS": 0.06, "r²SCAN": 0.0}, "Marcus's_barrier_eV": {"HSE06": 0.01, "DD-r²SCAN": 0.05, "HISS": 0.03, "r²SCAN": 0.0}, "emitted_light_eV": {"HSE06": 0.28, "DD-r²SCAN": 0.59, "HISS": 0.45, "r²SCAN": 0.11}, "its_width_at_0_K_eV": {"DD-r²SCAN": 0.41}, "absorbed_light_that_frees_the_carrier_eV": {"HSE06": 2.72, "DD-r²SCAN": 3.2, "HISS": 3.24}, "doubts_on_the_cross_section": "A value over 1.7e-13 cm² passes what s-wave scattering allows at 300 K, so it only shows that the capture is very fast.", "direct_multiphonon_cross_section_at_300_K_cm²": {"HSE06": 3.5e-12, "DD-r²SCAN": 3.3e-13, "HISS": 1.4e-12, "r²SCAN": 6e-12}, "its_range_among_the_hybrids_in_decades": 1.0, "in_HSE06": {"coupling_eV_per_u½Å": 0.12, "coupling_taken_at": "Al_Zn–v_O(+1)", "Sommerfeld_factor_at_300_K": 14.0, "coefficient_at_300_K_cm³_per_s": 8.2e-05, "cross_section_cm²": {"150 K": 5.7e-12, "450 K": 2.6e-12}, "its_activation_energy_near_300_K_eV": -0.02}}, "hole_capture": {"reaction": "Al_Zn–v_O(+1) + h⁺ → Al_Zn–v_O(+2)", "centre": "repulsive", "energy_released_eV": {"HSE06": 1.58, "DD-r²SCAN": 2.26, "HISS": 2.27, "r²SCAN": 0.64}, "barrier_on_the_curves_eV": {"HSE06": 0.02, "r²SCAN": 0.06}, "Marcus's_barrier_eV": {"HSE06": 0.03, "DD-r²SCAN": 0.17, "HISS": 0.14, "r²SCAN": 0.04}, "emitted_light_eV": {"HSE06": 0.3, "DD-r²SCAN": 0.88, "HISS": 0.8}, "its_width_at_0_K_eV": {"DD-r²SCAN": 0.46, "HISS": 0.47}, "absorbed_light_that_frees_the_carrier_eV": {"HSE06": 2.74, "DD-r²SCAN": 3.49, "HISS": 3.59, "r²SCAN": 1.68}, "doubts_on_the_cross_section": "With the coupling at Al_Zn–v_O(+1) instead, HSE06 gives 9.3e-20 cm².", "direct_multiphonon_cross_section_at_300_K_cm²": {"HSE06": 1.3e-18, "DD-r²SCAN": 2e-20, "HISS": 6.2e-20, "r²SCAN": 2.1e-19}, "its_range_among_the_hybrids_in_decades": 1.8, "in_HSE06": {"coupling_eV_per_u½Å": 0.0066, "coupling_taken_at": "Al_Zn–v_O(+2)", "Sommerfeld_factor_at_300_K": 0.00055, "coefficient_at_300_K_cm³_per_s": 1e-11, "cross_section_cm²": {"150 K": 1.1e-19, "450 K": 3.7e-18}, "its_activation_energy_near_300_K_eV": 0.08}}, "agreement_between_methods": {"the_level_lies": {"in the gap's upper half": "HSE06, DD-r²SCAN and HISS", "in the gap's lower half": "r²SCAN"}, "the_lower_barrier_on_the_curves_is": {"neither, within 0.05 eV or both too high": "HSE06 and DD-r²SCAN", "the electron's": "HISS and r²SCAN"}, "the_electron's_capture_is": {"inverted": "HSE06, DD-r²SCAN, HISS and r²SCAN"}, "the_hole's_capture_is": {"inverted": "HSE06, DD-r²SCAN and HISS", "not inverted": "r²SCAN"}, "range_of_λ_among_the_hybrids_as_percent_of_its_mean": 13}, "atoms_in_HSE06": {"orbital_that_takes_the_carrier": "By Löwdin's projections at x = 0.5 and one k-point, which can make like atoms differ, it has 22% on Ga2 (mostly p), 22% on Ga1 (mostly p), 6% on Zn1 (mostly s) and 5% on O6 (mostly p), and 4% on the half of the atoms that is furthest from the defect.", "bonds_and_near_distances_that_change_most_Å_from_+2_to_+1": ["Ga2–Ga1 3.452 → 2.976", "Ga2–Zn1 3.452 → 3.027", "Zn1–Ga1 3.445 → 3.037", "Ga2–O3 2.180 → 2.407", "Ga1–O2 2.172 → 2.389", "Zn1–O4 2.306 → 2.404", "O3–Zn3 2.124 → 2.039", "Zn2–O2 2.121 → 2.042", "Ga3–O3 2.003 → 1.931"], "shortest_distances_between_a_vacancy's_neighbours_Å": ["Ga–Ga 3.45 → 2.98 (3.30 in the perfect crystal)", "Ga–Zn 3.45 → 3.03 (3.33 in the perfect crystal)", "Zn–Ga 3.44 → 3.04 (3.33 in the perfect crystal)", "Ga–Al 3.39 → 3.38 (3.19 in the perfect crystal)", "Zn–Al 3.40 → 3.37 (3.22 in the perfect crystal)", "Ga–Al 3.40 → 3.38 (3.19 in the perfect crystal)"], "columns": "atom | place at x = 0, in Å from the defect's middle | move to x = 1, in Å | moments at x = 0 and 1, in μB | Bader charges likewise", "nearest_atoms": ["Al1 | -0.04 -0.02 -1.24 | 0.01 0.01 -0.09 | 0.03 0.00 | 2.56 2.56", "O1 | -0.05 -0.03 -3.00 | -0.02 -0.01 -0.10 | 0.00 0.00 | -1.49 -1.48", "O2 | 1.45 -0.82 -0.65 | 0.01 0.01 -0.18 | 0.05 0.00 | -1.49 -1.50", "O3 | 0.02 1.67 -0.66 | 0.00 0.01 -0.18 | 0.05 0.00 | -1.49 -1.50", "O4 | -1.54 -0.90 -0.76 | 0.00 0.01 -0.10 | 0.02 0.00 | -1.49 -1.49", "Ga1 | 1.71 -1.00 1.50 | -0.21 0.15 0.06 | 0.20 0.00 | 1.69 1.45", "Ga2 | -0.01 1.99 1.49 | 0.02 -0.26 0.07 | 0.20 0.00 | 1.68 1.43", "Zn1 | -1.74 -1.00 1.54 | 0.20 0.12 0.01 | 0.12 0.00 | 1.22 1.14", "O5 | 1.60 -0.93 3.37 | 0.01 0.01 0.09 | 0.05 0.00 | -1.32 -1.33", "O6 | -0.01 1.86 3.36 | 0.01 0.00 0.10 | 0.05 0.00 | -1.32 -1.33", "Ga3 | 1.62 2.83 -1.00 | -0.03 -0.03 -0.01 | 0.01 0.00 | 1.99 2.00", "Zn2 | 1.62 -2.89 -1.07 | -0.01 0.06 -0.01 | 0.00 0.00 | 1.36 1.36", "Zn3 | -1.69 2.85 -1.08 | 0.04 -0.04 -0.01 | 0.00 0.00 | 1.36 1.36"]}, "curves_in_HSE06": {"columns": "x | Q in u½Å | the cell's energy in eV above its own minimum, of Al_Zn–v_O(+2) | of Al_Zn–v_O(+1). Brackets mark a point that the curve leaves out, as one charge's electrons are changing their state there or before it, and a dash one that wasn't obtained.", "points": ["-2.29 | -11.29 | 2.958 | –", "-1.53 | -7.58 | 1.295 | (2.882)", "-0.84 | -4.13 | 0.525 | (2.021)", "-0.37 | -1.85 | 0.126 | (1.442)", "0.00 | 0.00 | 0.000 | 0.901", "0.25 | 1.23 | 0.062 | 0.553", "0.50 | 2.47 | 0.251 | 0.264", "0.75 | 3.70 | 0.571 | 0.070", "1.00 | 4.94 | 1.019 | 0.000", "1.36 | 6.72 | 1.866 | 0.162", "1.69 | 8.32 | (2.545) | 0.622", "2.01 | 9.91 | – | 1.427", "2.32 | 11.46 | – | 2.639"]}, "host_crystal": {"primitive_cell_Å": ["6.6346 0.0248 0.0275", "-1.6479 2.8543 0.0000", "1.6985 0.9806 8.6074"], "supercell_matrix": [[-2, -3, 1], [0, 3, -1], [-1, -3, -1]], "nearest_image_Å": 13.2, "means_over_directions_in_r²SCAN": {"optical_permittivity": 4.05, "static_permittivity": 11.9, "mean_longitudinal_optical_phonon_meV": 70}, "masses_of_one_band_and_valley_in_HSE06": {"electron": {"density_of_states": 0.25, "harmonic_mean": 0.25}, "hole": {"density_of_states": 2.1, "harmonic_mean": 1.7}}}, "notes_on_the_results": {"notes_with_values_in_HSE06_unless_they_name_another_method": ["This Al_Zn–v_O(+2) lies 0.61 eV above the lowest that was found at that charge, which lies on site 4 of O's 4 kinds (3 In and 1 Zn at a mean 2.12 Å in the crystal). The level between the two charges' lowest states, which needs a change of site, is at 2.19 eV from the valence band's edge.", "Al_Zn–v_O(+2) is never the lowest charge (a negative U), by at least 0.15 eV: +3 and +1 are equal at 2.34 eV from the valence band's edge, though their lowest states and its own aren't all on one kind of site.", "In the search for starts this pair at +2 and +1 lay above its separated parts at every Fermi level, so there it isn't bound, and would last only while they can't move."]}, "run_times": ["HSE06 relaxation and search for lower electronic states in our DFT code, 4 runs (167 atoms): 20 to 42 s each on one H200.", "HSE06 in our DFT code: both charges' relaxations, the points of both curves, and the searches for lower electronic states (167 atoms): 177 s on one H200.", "HSE06 relaxation of the perfect supercell, and band edges in the primitive cell, in our DFT code (168 atoms): 20 s on one H200.", "HSE06 electron–phonon couplings with the band edges in our DFT code (167 atoms): 133 s on one H200.", "DD-r²SCAN in our DFT code: both charges' relaxations, the points of both curves, and the searches for lower electronic states (167 atoms): 263 s on one H200.", "DD-r²SCAN relaxation of the perfect supercell, and band edges in the primitive cell, in our DFT code (168 atoms): 27 s on one H200.", "HISS in our DFT code: both charges' relaxations, the points of both curves, and the searches for lower electronic states (167 atoms): 228 s on one H200.", "HISS relaxation of the perfect supercell, and band edges in the primitive cell, in our DFT code (168 atoms): 41 s on one H200.", "r²SCAN in our DFT code: both charges' relaxations, the points of both curves, and the searches for lower electronic states (167 atoms): 820 s on 32 vCPUs (Intel Xeon).", "r²SCAN relaxation of the perfect supercell, and band edges in the primitive cell, in our DFT code (168 atoms): 18 s on 32 vCPUs (AMD EPYC)."]}